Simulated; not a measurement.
{"formula": "Cd2BeO3", "space_group": "Cmc2_1", "property": "point defect", "of": {"defect": "Cl on O's site", "site": ["O", "8b", 0.1367, 0.1936, 0.5453]}, "method": {"name": "DD-RSH-CAM supercell at one k-point, with the atoms held where r²SCAN left them after a search in PBEsol, and corrected for its size", "program": "VASP 6.6.1, with our DFT code for the band gap and the permittivities, and pydefect 0.10.1 for the correction", "known_error": "Seventeen donors' levels were 0.19 eV from measured ones on average, but the six deeper than 0.1 eV were 0.4 off and the worst 1.7."}, "notes": ["Only the nearest neighbours are listed, so longer bonds may be left out.", "The remaining notes are on the crystal's structure and ground state.", "The gap of an oxide of Zn, Cd, In or tetravalent Sn in r²SCAN is often half the real one."], "caution": "Some of these results are doubtful; see the notes after them.", "values": {"host_band_gap_eV": 3.1, "stable_charges": [1, 0], "further_charges_may_be_stable": true, "transition_levels": [{"charges": "+1/0", "above_valence_band_eV": 3.07, "below_conduction_band_eV": 0.03, "kind": "shallow donor"}]}, "structure": {"cell": {"a": 10.066, "b": 5.78, "c": 4.972}, "sites": [["Cd", "8b", 0.1554, 0.186, 0], ["Be", "4a", 0, 0.3484, 0.4795], ["O", "4a", 0, 0.4127, 0.1562], ["O", "8b", 0.1367, 0.1936, 0.5453]], "relaxed_in": "r²SCAN", "starting_structure": "a calculated one from the Alexandria database"}, "ground_state": {"method": "r²SCAN", "program": "our DFT code", "energy_above_hull_meV_per_atom": 82, "magnetic_order": "none"}, "notes_on_the_results": {"notes": ["Charges from +1 to −1 were calculated, in a supercell of 72 atoms whose images lie 9.9 Å apart. There, at one mean-value k-point, away from Γ, VASP relaxed ten defect structures with PBEsol, and then, with r²SCAN, the best at each charge that the defect held. A relaxation stops, often at its first step in the second functional, once it is predicted to gain under 4 meV more in the first or 8 meV in the second, and that gain is counted. One that runs out of steps may have up to 50 meV left. The size correction (after Kumagai and Oba) uses a static permittivity of 9.6 to 14.1 by axis. Of two sites it is on the one that is lowest at a charge of +1, by 0.67 eV in PBEsol. Its other charges were started only there, and on another site its levels may differ.", "VASP then ran DD-RSH-CAM on two of the defect's structures and on the perfect cell, with the atoms held. Those are the states that were stable in r²SCAN or might become so, and the hybrid hasn't tested any other charge. The valence-band top is the perfect cell's highest level, moved by r²SCAN's step from its k-point to the true top, and the gap of 3.1 eV is DD-RSH-CAM's by our DFT code. DD-RSH-CAM's share of exact exchange falls from 100% at short range to 22% at long range, which is the inverse of the crystal's electronic permittivity, and is half way between at 0.3 Å.", "As the Fermi level rises through the gap, the defect's charge goes from +1 to 0. (+1/0) is shallow: no deeper state of its electron was found, and a hydrogen-like model with a calculated band mass of 0.26 free-electron masses binds it by roughly 0.03 eV. No negative state was found to be stable in the gap.", "Counting from the valence-band top, the study from r²SCAN's energies, in HSE06's gap of 2.1 eV, has (+1/0) shallow, about 0.03 eV from the conduction-band bottom by a hydrogen-like model.", "At a charge of +1, it has 1 Be at 2.25 Å and 4 Cd at 2.53 to 2.85 Å, where O had 1 Be at 1.67 Å and 4 Cd at 2.21 to 2.72 Å.", "In DD-RSH-CAM some of the charge is in a band at a charge of 0, so that state is left out.", "At a charge of −1 the extra electrons spread widely from each of the search's usual starting structures that settled in PBEsol, whose conduction band lies too low. So three distorted starting structures were relaxed again at a k-point where that band lies 1.07 eV higher. None gave a settled structure with those electrons localised in the gap. A DX centre isn't ruled out.", "These further numbers aren't settled. A state at a charge of 0 isn't counted, since some of the charge is in a band. If it is counted, then by DD-RSH-CAM's own states, at +1 and 0, (+1/0) lies 0.22 eV inside the conduction band. The energy of so spread an electron depends on the cell. At its one k-point, the perfect crystal's lowest empty level lies 0.80 eV above the conduction-band bottom, and the electron gains up to 0.41 eV by exchange with itself.", "A shallow level's depth isn't the hybrid's own, since the model takes its mass and permittivity from the study in r²SCAN. In our tests on nine oxides of Zn, Cd or main-group metals, DD-RSH-CAM's gap was always wider than the measured one, by 0.7 eV on average. So this gap may be too wide, and levels may lie nearer one edge or both than is given."]}, "run_times": {"this_property": ["Our DFT code, r²SCAN DFPT permittivity and Born charges with their ground state (12 atoms, 160 k-points, further k-points of its own for the field's response): 65 s on 16 vCPUs (AMD EPYC).", "Our DFT code, RPA@r²SCAN dielectric matrix at one q-point with its ground state (12 atoms, 4 k-points, 1,298 empty bands, 150 eV screening cutoff): 11 s on 16 vCPUs (AMD EPYC).", "Our DFT code, DD-RSH-CAM single point (12 atoms, 150 k-points): 42 s on 16 vCPUs (Intel Xeon 6975P-C).", "Our DFT code, DD-RSH-CAM's screened stand-in single point with band energies (12 atoms, 150 k-points, bands at 3 k-points): 1.8 min on 16 vCPUs (Intel Xeon).", "Our DFT code, r²SCAN single point (12 atoms, 72 k-points): 12 s on 4 vCPUs (Intel Xeon Platinum 8259CL).", "Our DFT code, HSE06 single point with band energies (12 atoms, 150 k-points, bands at 3 k-points): 47 s on 16 vCPUs (AMD EPYC).", "Our DFT code, r²SCAN single point with band energies (12 atoms, 150 k-points, bands at 4 k-points): 7 s on 4 vCPUs (AMD EPYC 9R45).", "Our DFT code, r²SCAN DFPT Γ-point phonons, permittivity and Born charges with their ground state (12 atoms, 160 k-points, further k-points of its own for the field's response): 1.7 min on 16 vCPUs (AMD EPYC).", "pydefect, finite-size charge corrections, 10 runs: 2 to 5 s each on 4 vCPUs, summing to 32 s.", "Its runs, timed or not, include those on the perfect crystal, and the semilocal search for the defect's structures."]}}